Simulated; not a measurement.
{"formula": "KSbCl6", "space_group": "C2/c", "property": "phonon spectrum", "method": {"name": "harmonic phonons by finite displacements in r²SCAN+rVV10", "program": "The DFT code for the forces and phonopy 4.13 for the interpolation, with our own scripts for the force constants and sums", "known_error": "In our tests of r²SCAN on insulators without moments, the highest optical frequency at Γ, without any longitudinal shift, was typically 1.3% from the measured one (91 crystals) and the entropy at 298 K 1.2% (62), with nine in ten within about 6 and 4%, but one soft polar mode was 30% too low."}, "notes": ["The force constants are from frozen waves at 6 distinct wavevectors, on a superlattice that is at least 13 Å across.", "The LO–TO splitting is from Born charges and ε∞ found by perturbation theory with r²SCAN.", "The optical frequencies at Γ are without the shift of the longitudinal modes.", "The sums over the modes are given whether or not the crystal survives to each temperature, and leave out anharmonicity and thermal expansion.", "An instability between the calculated wavevectors could be missed, as could a weak one to a uniform strain.", "The Debye temperature is that of a Debye spectrum with the same mean frequency, and can lie far from the usual one, which rests on the sound waves.", "Wavevectors q are in the reciprocal axes of the conventional cell.", "The values leave out spin–orbit coupling.", "The remaining notes are on the crystal's structure and ground state.", "The gap of a halide in r²SCAN+rVV10 is typically 25 to 35% too narrow, by our tests."], "caution": "Some of these results are doubtful; see the notes after them.", "structure": {"cell": {"a": 9.74, "b": 9.008, "c": 10.451, "beta": 90.98}, "sites": [["K", "4e", 0, 0.5242, 0.25], ["Sb", "4c", 0.25, 0.25, 0], ["Cl", "8f", 0.0188, 0.1922, 0.9422], ["Cl", "8f", 0.1962, 0.2286, 0.2223], ["Cl", "8f", 0.1938, 0.4906, 0.5025]], "relaxed_in": "r²SCAN+rVV10", "starting_structure": "a calculated one from the Alexandria database"}, "values": {"has_imaginary_modes": false, "highest_frequency_cm-1": 361, "optical_frequencies_at_gamma_cm-1": [21, 33, 36, 44, 54, 57, 63, 83, 83, 90, 92, 94, 107, 109, 116, 118, 126, 128, 128, 132, 137, 167, 168, 175, 176, 176, 177, 180, 183, 184, 188, 188, 190, 273, 276, 282, 293, 320, 322, 325, 326, 329, 337, 339, 346], "highest_longitudinal_frequency_at_gamma_cm-1": 361, "frequencies_at_zone_boundary_cm-1": {"q = (0, 0, 1/2)": [17, 17, 24, 24, 38, 38, 40, 40, 64, 64, 81, 81, 88, 88, 98, 98, 117, 117, 119, 119, 129, 129, 136, 136, 168, 168, 176, 176, 180, 180, 180, 180, 186, 186, 194, 194, 276, 276, 285, 285, 321, 321, 327, 327, 339, 339, 349, 349], "q = (1/2, 1/2, 1/2)": [24, 31, 31, 32, 36, 38, 47, 54, 65, 66, 73, 78, 88, 91, 102, 107, 109, 116, 121, 124, 127, 132, 135, 146, 167, 168, 173, 176, 176, 176, 180, 180, 183, 187, 191, 194, 278, 280, 284, 287, 321, 321, 322, 323, 332, 336, 354, 358], "q = (1/2, 1/2, 0)": [25, 25, 34, 36, 37, 38, 42, 60, 61, 64, 74, 77, 85, 99, 99, 103, 113, 114, 119, 122, 131, 133, 138, 143, 167, 168, 174, 175, 176, 178, 180, 183, 184, 185, 190, 191, 278, 279, 281, 286, 321, 321, 326, 329, 333, 333, 352, 355], "q = (1, 0, 0)": [31, 36, 37, 40, 43, 48, 55, 57, 61, 69, 70, 70, 87, 88, 106, 107, 111, 117, 120, 123, 132, 135, 144, 149, 167, 167, 174, 175, 176, 177, 178, 179, 183, 185, 186, 188, 270, 281, 294, 294, 320, 321, 329, 332, 333, 335, 345, 351], "q = (1, 0, 1/2)": [33, 33, 37, 37, 45, 45, 52, 52, 68, 68, 72, 72, 93, 93, 100, 100, 114, 114, 124, 124, 133, 133, 145, 145, 168, 168, 174, 174, 178, 178, 178, 178, 184, 184, 188, 188, 278, 278, 289, 289, 320, 320, 332, 332, 335, 335, 348, 348]}, "dispersion_cm-1": {"(ζ, 0, 0)": {"ζ = 0": [0, 0, 0, 21, 33, 36, 44, 54, 57, 63, 83, 83, 92, 94, 95, 107, 112, 116, 120, 126, 128, 128, 132, 137, 167, 168, 176, 176, 177, 180, 183, 185, 187, 188, 189, 190, 273, 276, 282, 293, 320, 322, 326, 326, 329, 337, 346, 361], "ζ = 1/2*": [20, 28, 30, 34, 39, 44, 45, 52, 58, 67, 73, 81, 90, 93, 102, 102, 113, 116, 120, 122, 132, 134, 137, 139, 167, 168, 176, 176, 177, 178, 181, 183, 184, 186, 188, 189, 272, 281, 288, 288, 320, 321, 329, 330, 332, 334, 346, 355], "ζ = 1": [31, 36, 37, 40, 43, 48, 55, 57, 61, 69, 70, 70, 87, 88, 106, 107, 111, 117, 120, 123, 132, 135, 144, 149, 167, 167, 174, 175, 176, 177, 178, 179, 183, 185, 186, 188, 270, 281, 294, 294, 320, 321, 329, 332, 333, 335, 345, 351]}, "(0, ζ, 0)": {"ζ = 0": [0, 0, 0, 21, 33, 37, 44, 54, 57, 63, 83, 83, 90, 92, 100, 107, 109, 116, 118, 126, 128, 128, 132, 137, 167, 168, 175, 176, 177, 177, 183, 184, 185, 188, 188, 197, 273, 276, 282, 293, 320, 322, 325, 329, 336, 339, 345, 352], "ζ = 1/2*": [18, 27, 30, 31, 45, 47, 49, 52, 60, 63, 70, 75, 89, 97, 98, 106, 113, 113, 118, 122, 130, 137, 138, 141, 167, 168, 175, 175, 178, 178, 180, 181, 184, 184, 189, 193, 278, 280, 283, 285, 320, 320, 328, 334, 336, 341, 342, 348], "ζ = 1": [31, 36, 37, 40, 43, 48, 55, 57, 61, 69, 70, 70, 87, 88, 106, 107, 111, 117, 120, 123, 132, 135, 144, 149, 167, 167, 174, 175, 176, 177, 178, 179, 183, 185, 186, 188, 270, 281, 294, 294, 320, 321, 329, 332, 333, 335, 345, 351]}, "(0, 0, ζ)": {"ζ = 0": [0, 0, 0, 21, 34, 36, 44, 54, 57, 63, 83, 83, 91, 92, 94, 107, 112, 116, 118, 126, 128, 128, 132, 138, 167, 168, 175, 176, 177, 180, 180, 183, 185, 188, 189, 199, 273, 276, 282, 293, 320, 322, 326, 327, 337, 338, 346, 353], "ζ = 1/4*": [9, 12, 21, 22, 31, 37, 43, 50, 60, 64, 82, 83, 87, 91, 97, 102, 115, 116, 118, 122, 128, 129, 134, 138, 167, 168, 175, 176, 177, 180, 180, 182, 185, 187, 191, 198, 275, 276, 283, 290, 321, 322, 326, 327, 338, 338, 347, 352], "ζ = 1/2": [17, 17, 24, 24, 38, 38, 40, 40, 64, 64, 81, 81, 88, 88, 98, 98, 117, 117, 119, 119, 129, 129, 136, 136, 168, 168, 176, 176, 180, 180, 180, 180, 186, 186, 194, 194, 276, 276, 285, 285, 321, 321, 327, 327, 339, 339, 349, 349]}}, "density_of_states": {"bin_width_cm-1": 20, "percent_of_modes": [1, 9, 7, 7, 6, 8, 9, 2, 14, 11, 0, 0, 0, 3, 5, 1, 11, 5, 0]}, "mean_frequency_cm-1": 165, "mean_frequency_by_element_cm-1": {"K": 103, "Sb": 174, "Cl": 174}, "debye_temperature_of_the_mean_frequency_K": 316, "widest_gap_cm-1": 71, "branch_groups": [{"branches": 24, "range_cm-1": [0, 149], "kinetic_energy_percent": {"Cl": 65, "K": 24, "Sb": 11}}, {"branches": 12, "range_cm-1": [167, 199], "kinetic_energy_percent": {"Cl": 85, "Sb": 13}}, {"branches": 4, "range_cm-1": [270, 294], "kinetic_energy_percent": {"Cl": 100}}, {"branches": 8, "range_cm-1": [319, 361], "kinetic_energy_percent": {"Cl": 76, "Sb": 24}}], "zero_point_energy_meV_per_atom": 30.7, "vibrational_free_energy_meV_per_atom": {"50 K": 29, "100 K": 24, "200 K": 0, "298 K": -33, "600 K": -180, "1000 K": -433}, "vibrational_entropy_J_per_K_mol_atoms": {"50 K": 6.6, "100 K": 15.3, "200 K": 28.5, "298 K": 37.5, "600 K": 54.3, "1000 K": 66.9}, "isochoric_heat_capacity_J_per_K_mol_atoms": {"50 K": 9.0, "100 K": 16.0, "200 K": 21.6, "298 K": 23.3, "600 K": 24.5, "1000 K": 24.8}, "isochoric_specific_heat_at_298_K_J_per_g_K": 0.499, "mean_on_site_force_constant_N_per_m": {"K": 27, "Sb": 330, "Cl": 84}, "rms_displacement_along_one_axis_at_298_K_Å": null, "rms_displacement_along_one_axis_at_0_K_Å": {"K": 0.071, "Sb": 0.045, "Cl": 0.07}, "rms_displacement_by_axis_at_298_K_Å": null}, "ground_state": {"method": "r²SCAN+rVV10", "program": "dft", "energy_above_hull_meV_per_atom": 0, "magnetic_order": "none"}, "notes_on_the_results": {"notes": ["The zone's boundary is listed only where a wave doubles the cell. The softest mode there has 64% of its kinetic energy on Cl, 24% on Sb and 12% on K.", "In the interpolation, a few waves near zero frequency give 11% of the atoms' mass-weighted mean square displacement when warm. So the displacements at 298 K are unsettled and may be far off, and those at 0 K and the sums at 50 to 200 K are less sure than the rest.", "The dispersion's lines are in the reciprocal axes of the conventional cell, and run from Γ up to the wave that doubles the primitive cell. A point with * is interpolated, which is least sure for the lowest branches, and can make a real mode imaginary. At ζ = 0 the longitudinal modes have their shift for that direction. Here the interpolation may well make the lowest modes too soft.", "The remaining notes are on the crystal's structure and ground state.", "The crystal's relaxation moved far from the starting structure."]}, "run_times": {"this_property": ["r²SCAN+rVV10 single point, 118 runs: from 11 s (16 atoms, 64 k-points) to 1.7 min (32 atoms, 32 k-points) on 16 vCPUs (Intel Xeon), summing to 66 min.", "r²SCAN DFPT permittivity and Born charges with their ground state (16 atoms, 32 k-points, further k-points of its own for the field's response): 24 s on 16 vCPUs (Intel Xeon).", "phonopy, phonon spectrum and thermal properties from given force constants (16 atoms): 3 s on 4 vCPUs (AMD EPYC).", "phonopy, phonon density of states from given force constants (16 atoms): 2 s on 4 vCPUs (AMD EPYC).", "phonopy, phonon dispersion from given force constants (16 atoms): 2 s on 4 vCPUs (AMD EPYC).", "Together these used 18 vCPU-hours."]}}